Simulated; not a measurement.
{"formula": "Rb2LiRhCl6", "space_group": "P-3m1", "property": "relaxed structure and formation energy", "method": {"name": "r²SCAN+rVV10", "program": "dft"}, "notes": ["A learned potential took the relaxation's first steps, and DFT finished it. No distortion of lower symmetry was looked for, except any that an order of spins or orbitals brings, so the crystal may be unstable against one.", "The hull is built from a list of measured and predicted phases of these elements, in the same method. Most of those were relaxed by a learned potential and then loosely by DFT, which in a few left the potential's cell as it was.", "In our tests the cohesive energies of 22 transition metals missed by 0.4 eV per atom on average, and a compound carries its elements' errors in proportion.", "The formation energy is relative to bcc Rb, bcc Li, fcc Rh and Cl₂ molecules.", "Our list of phases has no other structure of this formula, so none was compared.", "The relaxed crystal is itself among the listed phases, one from the Materials Project.", "In our tests on compounds of Rh, Ir, Pd, Pt or Au with oxygen or a halogen, the gap in r²SCAN+rVV10 was typically 30 to 50% narrower than HSE06's, which may itself be too wide."], "structure": {"cell": {"a": 6.888, "c": 5.928}, "sites": [["Rb", "2d", "1/3", "2/3", 0.2634], ["Li", "1a", 0, 0, 0], ["Rh", "1b", 0, 0, 0.5], ["Cl", "6i", 0.1606, 0.8394, 0.7311]], "relaxed_in": "r²SCAN+rVV10", "before_relaxation": {"source": "a calculated one from the Materials Project", "space_group": "P-3m1", "cell": {"a": 7.125, "c": 6.075}, "sites": [["Rb", "2d", "1/3", "2/3", 0.2549], ["Li", "1a", 0, 0, 0], ["Rh", "1b", 0, 0, 0.5], ["Cl", "6i", 0.1561, 0.8439, 0.727]]}}, "values": {"formation_energy_eV_per_atom": -1.779, "energy_above_hull_meV_per_atom": 0, "cohesive_energy_eV_per_atom": 3.48, "band_gap_eV": 1.97, "gap_is_direct": false, "least_direct_gap_eV": 2.01, "density_g_per_cm3": 3.36, "volume_Å3_per_atom": 24.36, "magnetic_order": "none", "dimensions_of_bonding": 3, "is_polar": false, "nearest_neighbours_Å": {"Rh–Cl": 2.36, "Li–Cl": 2.49, "Rb–Cl": 3.45}, "neighbours": {"Rb": "12 Cl (9 at 3.45 and 3 at 3.77 Å) [RbCl₁₂ anticuboctahedron]", "Li": "6 Cl at 2.49 Å [LiCl₆ octahedron, angles 83 to 97°]", "Rh": "6 Cl at 2.36 Å [RhCl₆ octahedron]", "Cl": "1 Rh at 2.36 Å, 1 Li at 2.49 Å and 4 Rb (3 at 3.45 and 1 at 3.77 Å)"}, "shortest_distances_of_other_pairs_Å": {"Li–Rh": 2.96}, "lowest_mixture_of_other_formulas": [{"formula": "Rb3Rh2Cl9", "space_group": "P6_3/mmc", "share_of_atoms": 0.467, "formation_energy_eV_per_atom": -1.576, "structure_is_by_analogy": true}, {"formula": "Rb3RhCl6", "space_group": "P2_1/c", "share_of_atoms": 0.333, "formation_energy_eV_per_atom": -1.797, "structure_is_by_analogy": true}, {"formula": "LiCl", "space_group": "Fm-3m", "share_of_atoms": 0.2, "formation_energy_eV_per_atom": -2.126, "structure_is_from": "the Materials Project"}], "energy_above_that_mixture_meV_per_atom": -20}, "notes_on_the_results": {"notes": ["Through its 6 Cl, Li shares faces with 2 Rh. Through its 6 Cl, Rh shares faces with 2 Li. That count leaves out Rb.", "No moments survive from a start with parallel spins.", "The band gap is indirect, from M to L. The least direct gap lies at L."], "on_the_method": {"known_error": "On compounds with a large volume per atom in our tests, it missed measured formation enthalpies by 0.06 eV per atom and volumes by 1.7% on average. Its competing phases and elements may have used any of our builds. Put on one zero, their energies agreed within 0.13 meV per atom in nine of ten, but about one magnetic run in fifty ended in another state."}}, "run_times": {"relaxation_and_ground_state": ["The learned potential PET-MAD, first guess at the structure, which DFT may not use (10 atoms): 18 s on 4 vCPUs (AMD EPYC).", "r²SCAN+rVV10 single point, 2 runs (10 atoms): 9 s (48 k-points, spin-polarised) and 11 s (180 k-points) on 4 vCPUs.", "r²SCAN+rVV10 relaxation (10 atoms, 48 k-points, 6 steps): 11 s on 4 vCPUs (AMD EPYC).", "r²SCAN+rVV10 single point with band energies, 3 runs (10 atoms, 48 k-points): from 8 s (bands at 32 k-points) to 13 s (bands at 53 k-points) on 4 vCPUs, summing to 30 s.", "Together these used 5.3 vCPU-minutes."]}}